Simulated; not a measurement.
{"formula": "Y2Au2Sn", "space_group": "P4_2/mnm", "property": "band gap", "method": {"name": "HSE06, without phonons or spin–orbit coupling", "program": "dft", "known_error": "In our tests HSE06 closed several narrow gaps, of up to 0.3 eV, and an optical one of 0.75 eV. A zero can also be false where the real crystal has a lower symmetry."}, "caution": "The crystal's structure or ground state is in some doubt; see the notes after the results.", "structure": {"cell": {"a": 7.863, "c": 7.554}, "sites": [["Y", "4f", 0.1611, 0.1611, 0], ["Y", "4g", 0.3192, 0.6808, 0], ["Au", "8j", 0.3729, 0.3729, 0.2285], ["Sn", "4d", 0, 0.5, 0.25]], "relaxed_in": "r²SCAN", "starting_structure": "a calculated one from the Materials Project"}, "values": {"band_gap_eV": 0.0, "band_gap_with_spin_orbit_eV": null}, "ground_state": {"method": "r²SCAN", "program": "dft", "energy_above_hull_meV_per_atom": 40, "band_gap_eV": 0.0, "band_gap_with_spin_orbit_eV": 0.0, "magnetic_order": "none"}, "notes_on_the_results": {"notes": ["HSE06 with spin–orbit coupling wasn't run, since so plain a metal would have no gap with it either.", "The remaining notes are on the crystal's structure and ground state.", "Learned potentials relaxed some other structures of this formula and put them higher, and DFT didn't calculate them, so one may still be lower."]}, "run_times": {"this_property": ["HSE06 single point with band energies (20 atoms, 36 k-points, bands at 8 k-points): 7.6 min on 16 vCPUs (AMD EPYC)."]}}